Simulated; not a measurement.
{"formula": "Cd2CoBr6", "space_group": "P-31m", "property": "magnetic ground state among collinear orders", "method": {"name": "r²SCAN+U+rVV10 (U = 2.3 eV on Co)", "program": "dft", "known_error": "On oxides and halides with a U in our tests, it told rightly whether a magnet has a net moment or is an antiferromagnet in 158 of 184, missed measured ordered moments by 0.3 μB on average, and gave an order to 10 of 11 that really have none. Its competing phases and elements may have used any of our builds. Put on one zero, their energies agreed within 0.13 meV per atom in nine of ten, but about one magnetic run in fifty ended in another state."}, "notes": ["The moments are spins alone, and a site's is that within a sphere whose radius is about 0.4 of its atom's shortest bond.", "In our tests on five chlorides and bromides, the gap in r²SCAN with a U was up to 1.5 eV too narrow."], "caution": "Some of these results are doubtful; see the notes after them.", "structure": {"cell": {"a": 6.776, "c": 6.232}, "sites": [["Cd", "2c", "1/3", "2/3", 0], ["Co", "1a", 0, 0, 0], ["Br", "6k", 0.3164, 0, 0.2432]], "relaxed_in": "r²SCAN+U+rVV10 (U = 2.3 eV on Co)", "starting_structure": "a calculated one, made by putting other elements into a structure from the Materials Project or the Crystallography Open Database and relaxing it with the learned potential PET-OMat"}, "values": {"magnetic_order": "antiferromagnetic", "kind_of_order_is_decided_in_this_method": true, "net_moment_μB_per_formula_unit": 0.0, "site_moments_μB": {"Co": [2.68, -2.68], "Br": [0.03, -0.03]}, "list_of_orders": [{"order": "the ground state's order (spins opposed in all of the Co–Co pairs at 6.23 Å and none at 6.78 Å)", "energy_meV_per_magnetic_atom": -1.2}, {"order": "spins opposed in none of the Co–Co pairs at 6.23 Å and 2/3 at 6.78 Å", "energy_meV_per_magnetic_atom": -0.8}, {"order": "spins opposed in all of the Co–Co pairs at 6.23 Å and 2/3 at 6.78 Å", "energy_meV_per_magnetic_atom": -0.4}, {"order": "parallel spins", "energy_meV_per_magnetic_atom": 0}]}, "ground_state": {"method": "r²SCAN+U+rVV10", "program": "dft", "energy_above_hull_meV_per_atom": 9}, "notes_on_the_results": {"notes": ["By their coarse meshes of k-points, the list's energies can be several meV off.", "Spins are opposed in all of the Co–Co pairs at 6.23 Å and in none at 6.78 Å. The spins form alternating (001) layers, 6.2 Å apart. With its spins parallel, the net moment is 3.00 μB per formula unit, which counts the spin outside the spheres too.", "This is the lowest state found from nine collinear starts. The list's distances and energies, per Co, are from rougher runs with fewer k-points, on the structure relaxed from parallel spins. With the full k-points, and relaxed only where that promised a gain, this state lies 1.2 meV per Co below parallel spins. Relaxing this order promised next to no gain, so its structure is the one to which the parallel start relaxed. The list leaves out the state without moments, which lies at +2429.", "The electrons with a U may settle in several states, and this is the lowest that a search found in this cell."]}}